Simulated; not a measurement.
{"formula": "Ag14AuAl", "space_group": "Amm2", "property": "Mössbauer parameters", "of": {"nucleus": "197Au"}, "method": {"name": "r²SCAN", "program": "dft", "known_error": "Those of linear gold(I) were 11 to 38% too small, and those of square-planar gold(III) up to 1.9 mm/s off, most of all where the measured one is near zero."}, "notes": ["Spin–orbit coupling is left out, which can move the gradients at and beside Au. In our tests it moved some heavy elements' by next to nothing, and Bi's in Bi₂Se₃ by over half."], "values": {"sites": {"Au": {"isomer_shift_mm_per_s": null, "quadrupole_splitting_mm_per_s": -0.39, "Vzz_1e21_V_per_m2": -3.65, "asymmetry": 0.03, "Vzz_axis": "along c"}}}, "structure": {"cell": {"a": 9.474, "b": 5.741, "c": 10.087}, "sites": [["Ag", "2a", 0, 0, 0.001], ["Ag", "2a", 0, 0, 0.5], ["Ag", "4c", 0.2473, 0, 0.6655], ["Ag", "4c", 0.2522, 0, 0.1671], ["Ag", "4d", 0, 0.249, 0.2513], ["Ag", "4e", 0.5, 0.2498, 0.5808], ["Ag", "8f", 0.2525, 0.2479, 0.4154], ["Au", "2b", 0.5, 0, 0.8301], ["Al", "2b", 0.5, 0, 0.3296]], "relaxed_in": "r²SCAN", "starting_structure": "a calculated one from the Alexandria database"}, "ground_state": {"method": "r²SCAN", "program": "dft", "energy_above_hull_meV_per_atom": 26, "magnetic_order": "none"}, "notes_on_the_results": {"notes": ["The parameters are for atoms at rest. Velocities are for the γ ray of 77.3 keV. The splitting has the sign of eQVzz, for the ground level's tabulated quadrupole moment Q of +547 mb (Stone, IAEA, INDC(NDS)-0833, 2021).", "At Au the isomer shift comes out as +1.49 mm/s.", "At Au, a coarser mesh of k-points changes the quadrupole splitting by 0.03 mm/s.", "By Löwdin's projections in the DFT code, Au's d orbitals hold 9.75 electrons, and dxy + dx²−y² − (dxz + dyz)/2 − dz² is −0.03, with z along the axis of Vzz. These counts move charge from anions to cations, so they compare only between sites with like neighbours, and to about 0.03 electron. A positive imbalance makes Vzz more positive, but uneven p orbitals, which aren't counted, often outweigh it.", "The isomer shift is against a source in Pt, from the density at the nucleus by a straight line that is fitted to the measured shifts of 12 sites. It misses those by nearly a fifth of their range, so the shift isn't given as a value."]}, "run_times": {"this_property": ["r²SCAN single point with electric field gradients (16 atoms, 847 k-points): 47 s on 16 vCPUs (Intel Xeon).", "r²SCAN single point with electric field gradients on a coarser k-mesh as a check (16 atoms, 400 k-points): 4.5 min on 4 vCPUs (Intel Xeon).", "r²SCAN single point (16 atoms, 864 k-points): 2.0 min on 16 vCPUs (Intel Xeon).", "Together these used 63 vCPU-minutes."]}}